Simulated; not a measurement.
{"material": "amorphous Sb₁₄Ga₈Se₇₈", "family": "chalcogenide glasses", "design": {"Ge": 0, "As": 0, "Sb": 14, "Si": 0, "Ga": 8, "chalcogens": {"Se": 100}}, "nominal_atomic_percent": {"Sb": 14, "Ga": 8, "Se": 78.0}, "method": "One small cell of this glass, which a learned potential quenched from the melt. r²SCAN-D3 in the DFT code relaxed the atoms without spin, in a cell whose volume the potential had set, and HSE06 was run on the result. A gap lies between a cell's highest filled and lowest empty levels at Γ. The gap without tail states leaves about four orbitals per hundred atoms out of each band. The formation energy is from the elements' crystals, with no correction. The quench is many orders of magnitude faster than any real melt's, and the glass has no hydrogen or pores, so a deposited film may be denser or lighter. This composition may crystallise or unmix when it is really melted. In tests r²SCAN-D3 lowered the potential's resting cells by 20 to 75 meV/atom, so the potential's structures are approximate. No glass with Sb and without Ge was compared with measurements. In such selenides this potential has given Sb four Se at 2.72 Å, where measured Ge–Ga–Sb–Se glasses have three at 2.58 Å, so this network may be its artefact.", "check_against_measurements": "None of these values has been checked against measurements.", "atoms_in_the_cell": {"Ga": 7, "Sb": 11, "Se": 63}, "shows_crystalline_order": false, "formation_energy_ev_per_atom": -0.13, "relaxation": {"converged": true, "steps": 26, "energy_change_ev": -3.588, "largest_force_left_ev_per_angstrom": 0.048}, "structure_from_the_learned_potential": {"cubic_cell_side_angstrom": 13.418, "positions_angstrom": {"Ga": [[1.798, 12.418, 6.372], [3.349, 5.732, 9.397], [2.427, 2.161, 7.908], [5.377, 3.722, 6.56], [3.17, 12.554, 9.57], [5.755, 6.698, 7.59], [8.535, 2.052, 8.318]], "Sb": [[7.663, 8.038, 13.198], [7.627, 5.548, 10.666], [8.919, 9.335, 6.59], [8.588, 2.057, 11.791], [1.359, 4.058, 1.757], [1.788, 9.535, 11.03], [8.443, 13.046, 5.482], [0.134, 3.504, 5.158], [1.218, 3.728, 11.131], [9.134, 12.079, 9.131], [9.929, 4.844, 6.326]], "Se": [[7.912, 10.448, 10.967], [3.887, 4.385, 2.414], [9.276, 3.763, 1.489], [7.943, 7.389, 8.257], [0.27, 10.535, 6.663], [3.987, 1.864, 13.249], [6.681, 3.715, 12.289], [12.812, 6.848, 9.845], [5.414, 4.406, 8.927], [7.328, 11.161, 2.352], [1.812, 10.187, 0.166], [2.573, 12.633, 4.007], [10.812, 12.626, 11.1], [0.502, 5.603, 3.622], [0.519, 0.841, 7.258], [1.227, 8.819, 5.411], [12.855, 1.632, 10.775], [5.43, 5.816, 5.399], [3.561, 10.602, 3.424], [12.567, 5.288, 11.591], [3.777, 7.799, 8.344], [9.799, 10.843, 12.308], [11.027, 3.126, 4.707], [9.635, 3.804, 9.573], [5.856, 7.367, 11.504], [3.163, 13.052, 13.312], [11.47, 3.478, 0.62], [4.703, 10.945, 10.661], [9.536, 6.607, 12.144], [6.68, 6.29, 1.513], [1.421, 4.399, 8.516], [7.097, 9.187, 3.615], [3.524, 9.32, 5.408], [3.466, 1.506, 9.971], [0.157, 0.839, 12.862], [0.725, 8.32, 1.107], [7.795, 0.435, 0.408], [11.62, 1.108, 0.73], [10.632, 10.082, 8.356], [12.036, 13.056, 4.189], [12.639, 8.857, 10.994], [7.548, 2.688, 6.2], [7.178, 11.29, 7.076], [3.91, 12.107, 7.381], [3.645, 2.293, 5.87], [10.374, 0.567, 7.632], [7.167, 0.817, 9.915], [5.386, 8.018, 2.427], [11.517, 8.074, 4.702], [8.774, 1.572, 2.201], [10.273, 6.806, 3.145], [0.885, 1.976, 3.225], [11.856, 8.914, 1.205], [11.881, 6.669, 6.551], [13.398, 11.828, 2.734], [11.761, 11.267, 1.036], [8.501, 6.046, 4.503], [6.404, 12.777, 3.744], [4.629, 2.202, 2.078], [0.99, 11.803, 10.165], [2.977, 5.723, 11.714], [10.314, 11.441, 4.57], [5.165, 11.931, 12.736]]}}, "structure_relaxed_by_dft": {"cubic_cell_side_angstrom": 13.418, "positions_angstrom": {"Ga": [[1.911, 12.692, 6.724], [3.636, 5.827, 9.487], [2.676, 2.273, 8.205], [5.582, 3.901, 6.434], [3.227, 12.643, 9.895], [5.762, 6.89, 7.426], [8.663, 1.972, 8.093]], "Sb": [[7.628, 7.725, 13.277], [8.142, 5.446, 10.415], [8.723, 9.329, 6.027], [8.734, 1.866, 11.489], [1.108, 3.905, 2.011], [1.648, 9.396, 10.806], [8.726, 13.225, 4.956], [0.217, 3.996, 5.586], [1.342, 3.581, 11.455], [9.061, 11.913, 8.74], [9.658, 5.122, 6.486]], "Se": [[8.383, 9.719, 10.738], [3.672, 4.261, 2.626], [9.094, 3.737, 0.664], [7.812, 7.959, 8.061], [0.419, 10.849, 7.237], [4.13, 1.623, 0.216], [6.899, 3.694, 11.888], [12.538, 6.657, 10.079], [5.703, 4.7, 8.732], [7.412, 10.647, 2.254], [1.876, 9.531, 0.099], [2.349, 12.87, 4.298], [10.654, 12.398, 10.936], [0.6, 5.783, 3.655], [0.668, 1.176, 7.478], [1.036, 9.243, 5.608], [13.094, 1.647, 10.982], [5.766, 5.98, 5.217], [3.772, 11.079, 3.816], [12.82, 5.329, 12.017], [3.68, 7.789, 8.167], [9.121, 11.267, 12.288], [11.107, 3.265, 5.448], [9.924, 3.594, 9.457], [5.876, 7.552, 11.259], [3.114, 12.903, 0.332], [11.024, 3.156, 2.001], [4.682, 10.981, 10.903], [9.663, 6.375, 12.414], [6.319, 6.004, 1.308], [1.642, 4.458, 9.007], [6.261, 8.922, 3.438], [3.327, 9.322, 5.327], [3.64, 1.564, 10.283], [13.377, 0.938, 13.227], [0.367, 7.981, 0.801], [7.27, 0.461, 13.302], [11.354, 1.065, 0.948], [10.587, 10.063, 7.626], [12.232, 12.485, 4.35], [12.486, 8.875, 10.772], [7.699, 2.746, 6.032], [7.3, 11.662, 6.492], [3.994, 12.177, 7.687], [3.655, 2.633, 6.068], [10.388, 0.367, 7.483], [7.235, 0.752, 9.62], [4.915, 7.802, 1.865], [11.466, 8.084, 4.687], [7.936, 1.801, 1.65], [10.653, 6.526, 3.138], [0.532, 2.115, 3.754], [11.671, 9.176, 1.241], [11.892, 6.707, 6.569], [0.235, 11.787, 2.578], [12.253, 11.312, 0.67], [8.586, 6.122, 4.287], [6.743, 12.715, 3.138], [4.478, 2.099, 2.5], [0.973, 11.83, 10.318], [4.04, 6.155, 11.85], [10.246, 11.352, 3.779], [4.785, 11.374, 13.236]]}}, "run_times": ["a learned potential's quench at 0.5 K/ps in LAMMPS, 4 melts to a run, 4 runs (400 atoms): 4,687 to 5,397 s each on 4 vCPUs (AMD EPYC, Intel Xeon).", "a learned potential's quench of 6 small cells in LAMMPS (81 atoms): 235 s on 4 vCPUs (AMD EPYC).", "r²SCAN-D3 relaxation, 6 runs (81 to 82 atoms): 291 to 817 s each on 16 vCPUs (Intel Xeon).", "r²SCAN-D3 single point, 6 runs (81 to 82 atoms): 10 to 23 s each on 16 vCPUs (Intel Xeon).", "HSE06 single point, 6 runs (81 to 82 atoms): 53 to 77 s each on 16 vCPUs (Intel Xeon)."]}